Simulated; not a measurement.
{"material": "TiAl on CdZnTe₂(110)", "family": "semiconductors under one contact", "design": {"semiconductor": "CdZnTe2", "face": "(110)", "contact": "TiAl"}, "name": "TiAl on CdZnTe₂(110)", "semiconductor": "CdZnTe2", "semiconductor_face": "(110)", "contact": "TiAl", "contact_structure": "L1₀", "contact_space_group": "P4/mmm", "spin": "none, so any magnetic order is left out", "terminating_element": null, "segregated_element": null, "method": "Periodic cells of alternating semiconductor and contact, each with two interfaces and its own orientation of the contact, which takes the strain. The learned potential PET-MAD chose each cell's endings and arrangement. Our DFT code then relaxed all but the semiconductor's middle in r²SCAN (PAW, 480 eV). A barrier joins r²SCAN's Fermi level to the bulk's HSE06 band edges through the electrostatic potential in that middle, with spin–orbit coupling in the valence edge. It and the interface energy are means of the cell's two interfaces. The interface energy is against the bulk semiconductor and the strained contact, whose strain energy is the learned potential's, at the chemical potentials given, which are in the middle of any range that is left free, and against the pure element for any added atoms. That with no reservoir has each cell at the potentials that favour it least, of those that the two crystals allow with the difference between the two mixed elements held as given. A relaxation has settled once its forces are under 0.12 eV/Å and the next step promises under 0.03 eV, or once they are under 0.35 eV/Å and two steps have gained under 0.03 eV.", "check_against_measurements": {"summary": "The calculated electron barriers were compared with 84 published values, for cleanly laid metals and a few silicides on 16 semiconductors, and their difference between two semiconductors under one contact was 0.42 eV off (root mean square), or 0.38 eV without two partly finished cases. Diamond, SiC, GaN and ZnO were then set aside, as their barriers had been 0.6 to 1.2 eV off in separate checks of changing the contact, and on the other eleven it was 0.30 eV off, against 0.58 eV for predicting none, with barriers that were 0.16 eV too low on average, and nearly 0.4 eV on ZnS, ZnTe and CdTe. The difference between two contacts on one III–V crystal was worse than predicting none, and so was that between two nitrides or other such compounds on Si or Ge. On Ge, counting a later comparison, six of the seven contacts that were calculated under 0.35 eV measure 0.49 to 0.60. The ordered alloys, InAs, GaSb, AlSb, AlP, BP, BAs, BeTe, CdSe, the polar faces of CdS, compound contacts on any of these but Si and Ge, hole barriers, interface energies and the effect of changing the face are unchecked.", "properties": {"electron barrier": {"bar": "missed, with an error in a change of 0.42 eV, against a bar of 0.40 and 1.50 for predicting no change, once two partly finished cases are counted", "least_change_taken_as_resolved": "0.45 eV"}}, "failed": {"a barrier's change between two contacts on one III–V crystal": "an error in a change of 0.22 eV, against a bar of 0.40 and 0.17 for predicting no change", "a barrier's change between two nitrides or other such compounds on Si or Ge": "an error in a change of 0.36 eV, against a bar of 0.40 and 0.26 for predicting no change"}}, "notes": ["every interface is clean and at 0 K; the search lets the outer 3 to 4 Å of each crystal mix, which for a reactive metal can take up most or all of the contact, as that may be only 11 Å thick", "the search is short and can miss the lowest arrangement, and the barriers have no image lowering or band bending", "the k-mesh is shifted to leave out the zone's centre, so states at a band's very edge aren't sampled; a negative barrier means that the Fermi level lies in the band, and its size is rough", "VASP supplied the band edges' small steps from the k-mesh to the true extrema, and the spin–orbit shift", "the two mixed elements' chemical potentials differ as the energies of formation of CdTe and ZnTe do, or as nearly as the contact allows", "CdZnTe₂ is an ordered crystal, which stands for the alloy with equal parts", "a parent compound's calculated gap is 0.2 to 0.4 eV too narrow, so this crystal's is probably narrower than the real alloy's"], "caution": "Some of these results are doubtful; see the notes after them.", "electron_barrier_eV": 0.45, "hole_barrier_eV": 1.02, "hse06_band_gap_eV": 1.48, "interface_energy_J_per_m2": 0.72, "interface_energy_with_no_reservoir_J_per_m2": 1.37, "values_are": "means over the cells", "cells_without_a_result": 0, "barrier_standard_error_eV": 0.12, "barrier_standard_error_is": "from these cells' scatter", "chemical_potentials_against_the_elements_eV": {"Cd": -0.56, "Zn": -0.56, "Te": -0.56, "Ti": -0.45, "Al": -0.45}, "cells": [{"contact_face": "(201)", "contact_strains_percent": [6.9, -1.3], "area_angstrom2": 57.0, "formula": "Al21Cd10Te28Ti23Zn12", "electron_barrier_eV": 0.26, "hole_barrier_eV": 1.21, "interface_energy_J_per_m2": 0.57, "rough_electron_barriers_at_the_semiconductors_upper_and_lower_faces_from_the_field_in_its_middle_eV": [0.33, 0.2], "k_mesh": [4, 4, 1], "largest_force_eV_per_angstrom": 0.07, "relaxation_settled": true, "thickest_mixed_layer_angstrom": 0.0, "contact_atoms": 44, "contact_atoms_over_3.6_angstrom_from_the_semiconductors": 27, "structure_from_the_learned_potential": {"lattice_angstrom": [[4.468, 6.376, 0.0], [-4.468, 6.376, 0.0], [2.266, -0.845, 43.039]], "species": ["Al", "Al", "Al", "Ti", "Ti", "Ti", "Al", "Al", "Al", "Ti", "Ti", "Ti", "Te", "Te", "Te", "Te", "Te", "Zn", "Zn", "Cd", "Cd", "Te", "Te", "Zn", "Te", "Zn", "Te", "Te", "Cd", "Te", "Cd", "Zn", "Te", "Zn", "Te", "Te", "Cd", "Te", "Cd", "Zn", "Te", "Zn", "Te", "Te", "Cd", "Te", "Cd", "Zn", "Te", "Zn", "Te", "Te", "Cd", "Te", "Cd", "Zn", "Zn", "Te", "Te", "Te", "Te", "Te", "Ti", "Ti", "Al", "Al", "Al", "Ti", "Ti", "Ti", "Al", "Al", "Al", "Ti", "Ti", "Ti", "Al", "Al", "Al", "Ti", "Ti", "Ti", "Al", "Al", "Al", "Ti", "Ti", "Ti", "Al", "Al", "Al", "Ti", "Ti", "Ti"], "cartesian_positions_angstrom": [[2.791, 4.338, -19.107], [-1.682, 6.457, -19.095], [2.777, 8.588, -19.079], [0.997, 2.206, -18.225], [0.986, 6.457, -18.19], [0.974, 10.705, -18.167], [-0.891, 8.581, -17.461], [3.571, 6.476, -17.446], [-0.901, 4.327, -17.445], [1.855, 4.325, -16.486], [-2.65, 6.473, -16.456], [1.783, 8.584, -16.393], [0.057, 2.27, -15.525], [0.052, 6.366, -15.469], [0.063, 10.771, -15.41], [2.217, 7.938, -12.51], [-2.221, 7.933, -12.485], [-0.001, 0.411, -11.78], [-0.003, 6.782, -11.736], [2.232, 9.548, -10.163], [-2.224, 9.524, -10.137], [-0.007, 11.278, -9.993], [0.008, 4.881, -9.977], [-4.471, 6.398, -7.765], [-2.235, 7.858, -7.845], [0.002, 6.396, -7.763], [2.23, 7.869, -7.864], [0.0, 11.288, -5.585], [2.234, 3.188, -5.585], [0.0, 4.912, -5.585], [2.234, 9.564, -5.585], [-4.468, 6.376, -3.351], [-2.234, 7.841, -3.351], [0.0, 6.376, -3.351], [2.234, 7.841, -3.351], [0.0, 11.288, -1.117], [2.234, 3.188, -1.117], [0.0, 4.912, -1.117], [2.234, 9.564, -1.117], [-4.468, 6.376, 1.117], [-2.234, 7.841, 1.117], [0.0, 6.376, 1.117], [2.234, 7.841, 1.117], [0.0, 11.288, 3.351], [2.234, 3.188, 3.351], [0.0, 4.912, 3.351], [2.234, 9.564, 3.351], [-4.468, 6.376, 5.585], [-2.234, 7.841, 5.585], [0.0, 6.376, 5.585], [2.234, 7.841, 5.585], [0.001, 11.217, 7.757], [2.231, 3.107, 7.903], [0.002, 4.852, 7.759], [2.242, 9.485, 7.914], [-0.006, 6.769, 9.512], [0.01, 0.375, 9.512], [-2.241, 7.912, 10.25], [2.246, 7.886, 10.268], [0.01, 12.24, 13.384], [-0.141, 3.575, 13.37], [-0.046, 7.596, 13.465], [2.618, 7.824, 14.326], [-1.877, 5.555, 14.4], [0.914, 5.616, 15.255], [0.903, 1.378, 15.277], [0.82, 9.854, 15.337], [3.509, 5.615, 16.084], [-0.976, 7.746, 16.128], [-0.999, 3.484, 16.102], [1.717, 3.499, 16.942], [1.696, 7.736, 16.985], [-2.777, 5.618, 17.006], [-0.098, 1.378, 17.816], [-0.096, 5.593, 17.811], [-0.128, 9.865, 17.878], [2.542, 5.621, 18.705], [-1.934, 3.487, 18.721], [-1.928, 7.735, 18.724], [0.724, 3.488, 19.608], [0.72, 7.727, 19.605], [-3.752, 5.624, 19.612], [3.384, 7.742, 20.454], [-1.084, 5.612, 20.456], [-1.085, 9.866, 20.474], [1.582, 5.611, 21.329], [1.579, 9.865, 21.324], [-2.889, 7.738, 21.337], [-0.241, 3.488, 22.224], [-0.236, 7.736, 22.206], [-0.238, 11.996, 22.221], [2.417, 7.737, 23.07], [-2.05, 5.612, 23.081], [-2.05, 9.863, 23.082]]}, "structure_relaxed_in_r2scan": {"lattice_angstrom": [[4.468, 6.376, 0.0], [-4.468, 6.376, 0.0], [2.278, -0.848, 43.088]], "species": ["Al", "Al", "Al", "Ti", "Ti", "Ti", "Al", "Al", "Al", "Ti", "Ti", "Ti", "Te", "Te", "Te", "Te", "Te", "Zn", "Zn", "Cd", "Cd", "Te", "Te", "Zn", "Te", "Zn", "Te", "Te", "Cd", "Te", "Cd", "Zn", "Te", "Zn", "Te", "Te", "Cd", "Te", "Cd", "Zn", "Te", "Zn", "Te", "Te", "Cd", "Te", "Cd", "Zn", "Te", "Zn", "Te", "Te", "Cd", "Te", "Cd", "Zn", "Zn", "Te", "Te", "Te", "Te", "Te", "Ti", "Ti", "Al", "Al", "Al", "Ti", "Ti", "Ti", "Al", "Al", "Al", "Ti", "Ti", "Ti", "Al", "Al", "Al", "Ti", "Ti", "Ti", "Al", "Al", "Al", "Ti", "Ti", "Ti", "Al", "Al", "Al", "Ti", "Ti", "Ti"], "cartesian_positions_angstrom": [[2.779, 4.337, -19.117], [-1.69, 6.453, -19.122], [2.77, 8.589, -19.109], [0.962, 2.206, -18.266], [0.945, 6.466, -18.233], [0.925, 10.704, -18.209], [-0.904, 8.58, -17.462], [3.562, 6.473, -17.456], [-0.909, 4.328, -17.46], [1.862, 4.342, -16.542], [-2.631, 6.456, -16.529], [1.824, 8.586, -16.47], [0.072, 2.261, -15.548], [0.053, 6.394, -15.488], [0.065, 10.742, -15.427], [2.23, 7.927, -12.483], [-2.206, 7.929, -12.458], [0.012, 0.428, -11.738], [0.011, 6.78, -11.707], [2.237, 9.531, -10.171], [-2.219, 9.521, -10.148], [0.005, 11.267, -9.973], [0.011, 4.869, -9.953], [-4.469, 6.396, -7.774], [-2.23, 7.861, -7.833], [0.004, 6.396, -7.77], [2.234, 7.869, -7.847], [0.0, 11.288, -5.585], [2.234, 3.188, -5.585], [0.0, 4.912, -5.585], [2.234, 9.564, -5.585], [-4.468, 6.376, -3.351], [-2.234, 7.841, -3.351], [0.0, 6.376, -3.351], [2.234, 7.841, -3.351], [0.0, 11.288, -1.117], [2.234, 3.188, -1.117], [0.0, 4.912, -1.117], [2.234, 9.564, -1.117], [-4.468, 6.376, 1.117], [-2.234, 7.841, 1.117], [0.0, 6.376, 1.117], [2.234, 7.841, 1.117], [0.0, 11.288, 3.351], [2.234, 3.188, 3.351], [0.0, 4.912, 3.351], [2.234, 9.564, 3.351], [-4.468, 6.376, 5.585], [-2.234, 7.841, 5.585], [0.0, 6.376, 5.585], [2.234, 7.841, 5.585], [-0.002, 11.222, 7.744], [2.226, 3.111, 7.911], [-0.004, 4.854, 7.747], [2.235, 9.484, 7.917], [-0.015, 6.787, 9.492], [0.004, 0.393, 9.495], [-2.247, 7.926, 10.237], [2.235, 7.901, 10.237], [0.001, 12.297, 13.365], [-0.18, 3.558, 13.372], [-0.04, 7.509, 13.457], [2.578, 7.828, 14.37], [-1.922, 5.538, 14.428], [0.923, 5.603, 15.246], [0.924, 1.38, 15.257], [0.821, 9.85, 15.376], [3.527, 5.636, 16.094], [-0.962, 7.724, 16.135], [-0.985, 3.482, 16.131], [1.752, 3.496, 16.936], [1.695, 7.732, 16.997], [-2.784, 5.615, 17.015], [-0.086, 1.389, 17.819], [-0.09, 5.585, 17.813], [-0.115, 9.863, 17.893], [2.546, 5.62, 18.704], [-1.938, 3.483, 18.734], [-1.926, 7.734, 18.723], [0.72, 3.488, 19.585], [0.704, 7.719, 19.627], [-3.764, 5.63, 19.635], [3.391, 7.747, 20.474], [-1.077, 5.604, 20.475], [-1.08, 9.862, 20.486], [1.608, 5.61, 21.333], [1.591, 9.864, 21.349], [-2.861, 7.738, 21.342], [-0.232, 3.484, 22.236], [-0.23, 7.727, 22.226], [-0.232, 12.003, 22.242], [2.405, 7.74, 23.111], [-2.057, 5.609, 23.118], [-2.038, 9.865, 23.118]]}}, {"contact_face": "(001)", "contact_strains_percent": [6.6, 1.5], "area_angstrom2": 85.5, "formula": "Al30Cd18Te42Ti41Zn21", "electron_barrier_eV": 0.42, "hole_barrier_eV": 1.06, "interface_energy_J_per_m2": 0.79, "rough_electron_barriers_at_the_semiconductors_upper_and_lower_faces_from_the_field_in_its_middle_eV": [0.2, 0.63], "k_mesh": [4, 2, 1], "largest_force_eV_per_angstrom": 0.033, "relaxation_settled": true, "thickest_mixed_layer_angstrom": 0.5, "contact_atoms": 71, "contact_atoms_over_3.6_angstrom_from_the_semiconductors": 49, "structure_from_the_learned_potential": {"lattice_angstrom": [[0.0, 6.376, 0.0], [-13.403, 0.0, 0.0], [-5.912, -3.097, 43.172]], "species": ["Al", "Al", "Al", "Al", "Al", "Al", "Al", "Al", "Al", "Al", "Ti", "Ti", "Ti", "Ti", "Ti", "Ti", "Ti", "Ti", "Ti", "Ti", "Zn", "Te", "Te", "Zn", "Te", "Zn", "Te", "Ti", "Cd", "Te", "Cd", "Te", "Te", "Cd", "Zn", "Te", "Zn", "Te", "Zn", "Te", "Te", "Cd", "Te", "Cd", "Te", "Cd", "Zn", "Te", "Zn", "Te", "Zn", "Te", "Te", "Cd", "Te", "Cd", "Te", "Cd", "Zn", "Te", "Zn", "Te", "Zn", "Te", "Te", "Cd", "Te", "Cd", "Te", "Cd", "Zn", "Te", "Zn", "Te", "Zn", "Te", "Te", "Cd", "Te", "Cd", "Te", "Cd", "Zn", "Zn", "Te", "Zn", "Te", "Te", "Cd", "Cd", "Cd", "Te", "Te", "Te", "Te", "Te", "Zn", "Te", "Te", "Zn", "Te", "Zn", "Ti", "Ti", "Ti", "Ti", "Ti", "Ti", "Ti", "Ti", "Ti", "Ti", "Al", "Al", "Al", "Al", "Al", "Al", "Al", "Al", "Al", "Al", "Ti", "Ti", "Ti", "Ti", "Ti", "Ti", "Ti", "Ti", "Ti", "Ti", "Al", "Al", "Al", "Al", "Al", "Al", "Al", "Al", "Al", "Al", "Ti", "Ti", "Ti", "Ti", "Ti", "Ti", "Ti", "Ti", "Ti", "Ti"], "cartesian_positions_angstrom": [[-1.119, 1.112, -16.703], [-11.811, 2.362, -16.689], [-2.452, 3.659, -16.684], [-9.134, 3.687, -16.675], [-6.486, 5.012, -16.668], [-10.442, 6.228, -16.675], [-3.784, 6.248, -16.673], [-13.183, 4.899, -16.658], [-7.816, 1.136, -16.648], [-5.113, 2.424, -16.637], [-12.496, 0.439, -14.823], [-11.158, 4.224, -14.798], [-4.487, 4.379, -14.787], [-1.767, 5.588, -14.768], [-7.135, 3.142, -14.756], [-0.462, 2.96, -14.747], [-5.79, 0.552, -14.726], [-3.105, 1.732, -14.715], [-9.747, 1.789, -14.656], [-8.51, 5.576, -14.633], [-6.493, 4.94, -12.86], [-2.564, 3.75, -12.847], [-10.73, 6.086, -12.82], [-4.063, 6.203, -12.76], [-0.891, 0.88, -12.751], [-11.666, 2.496, -12.76], [-7.515, 1.454, -12.628], [-9.239, 3.76, -12.411], [-11.237, 3.035, -10.212], [-4.571, 5.142, -10.112], [-6.592, 3.148, -10.035], [-13.295, 4.969, -9.982], [-8.854, 4.78, -9.905], [-2.22, 3.539, -9.783], [-8.98, 0.051, -7.745], [-11.169, 1.485, -7.85], [-4.473, 0.043, -7.766], [-6.708, 1.46, -7.834], [-13.373, -0.03, -7.805], [-2.244, 1.482, -7.876], [-8.936, 4.912, -5.585], [-11.169, 3.188, -5.585], [-4.468, 4.912, -5.585], [-6.702, 3.188, -5.585], [-13.403, 4.912, -5.585], [-2.234, 3.188, -5.585], [-8.936, 0.0, -3.351], [-11.169, 1.464, -3.351], [-4.468, 0.0, -3.351], [-6.702, 1.464, -3.351], [-13.403, 0.0, -3.351], [-2.234, 1.464, -3.351], [-8.936, 4.912, -1.117], [-11.169, 3.188, -1.117], [-4.468, 4.912, -1.117], [-6.702, 3.188, -1.117], [-13.403, 4.912, -1.117], [-2.234, 3.188, -1.117], [-8.936, 0.0, 1.117], [-11.169, 1.464, 1.117], [-4.468, 0.0, 1.117], [-6.702, 1.464, 1.117], [-13.403, 0.0, 1.117], [-2.234, 1.464, 1.117], [-8.936, 4.912, 3.351], [-11.169, 3.188, 3.351], [-4.468, 4.912, 3.351], [-6.702, 3.188, 3.351], [-13.403, 4.912, 3.351], [-2.234, 3.188, 3.351], [-8.936, 0.0, 5.585], [-11.169, 1.464, 5.585], [-4.468, 0.0, 5.585], [-6.702, 1.464, 5.585], [-13.403, 0.0, 5.585], [-2.234, 1.464, 5.585], [-8.952, 4.852, 7.726], [-11.165, 3.084, 7.88], [-4.508, 4.933, 7.837], [-6.716, 3.133, 7.823], [-13.349, 4.942, 7.86], [-2.214, 3.251, 7.787], [-4.572, 0.19, 9.963], [-13.326, 0.102, 10.082], [-2.238, 1.456, 10.03], [-8.948, 6.15, 10.05], [-6.868, 1.534, 10.174], [-11.018, 1.456, 10.237], [-7.495, 4.136, 11.381], [-10.326, 3.948, 11.625], [-2.352, 3.5, 11.876], [-13.111, 4.686, 12.055], [-4.801, 5.008, 12.101], [-5.746, 1.907, 14.668], [-1.832, 0.276, 14.684], [-8.648, 0.287, 14.707], [-13.225, 4.562, 14.732], [-9.651, 3.494, 14.729], [-12.3, 1.644, 14.742], [-4.587, 5.643, 14.74], [-2.761, 3.359, 14.827], [-6.948, 4.481, 15.013], [-3.662, 1.258, 16.662], [-7.758, 2.445, 16.678], [-0.923, 2.442, 16.69], [-5.002, 3.783, 16.711], [-6.364, 6.366, 16.718], [-10.37, 1.216, 16.721], [-11.675, 3.746, 16.76], [-13.037, 6.277, 16.786], [-2.302, 5.08, 16.831], [-9.044, 5.06, 16.869], [-4.349, 5.71, 18.648], [-5.678, 1.873, 18.658], [-6.995, 4.394, 18.667], [-2.99, 3.112, 18.674], [-0.301, 4.368, 18.679], [-11.05, 5.685, 18.682], [-1.653, 0.612, 18.696], [-12.374, 1.847, 18.702], [-8.341, 0.607, 18.704], [-9.694, 3.104, 18.708], [-2.33, 5.043, 20.623], [-0.987, 2.493, 20.655], [-13.046, 6.311, 20.641], [-5.004, 3.771, 20.627], [-3.67, 1.216, 20.64], [-9.021, 5.041, 20.628], [-7.677, 2.495, 20.651], [-6.335, 6.32, 20.635], [-11.706, 3.766, 20.646], [-10.364, 1.211, 20.654], [-1.653, 0.577, 22.589], [-0.31, 4.416, 22.593], [-12.373, 1.859, 22.596], [-4.332, 5.672, 22.592], [-3.0, 3.129, 22.59], [-8.354, 0.575, 22.591], [-7.008, 4.404, 22.591], [-5.667, 1.853, 22.592], [-11.038, 5.684, 22.597], [-9.698, 3.134, 22.595], [-2.313, 5.04, 24.535], [-0.982, 2.5, 24.53], [-13.045, 6.331, 24.559], [-4.995, 3.744, 24.56], [-3.66, 1.202, 24.552], [-9.036, 5.044, 24.537], [-7.687, 2.48, 24.536], [-6.343, 6.303, 24.538], [-11.715, 3.787, 24.56], [-10.375, 1.226, 24.554]]}, "structure_relaxed_in_r2scan": {"lattice_angstrom": [[0.0, 6.376, 0.0], [-13.403, 0.0, 0.0], [-5.937, -3.099, 43.106]], "species": ["Al", "Al", "Al", "Al", "Al", "Al", "Al", "Al", "Al", "Al", "Ti", "Ti", "Ti", "Ti", "Ti", "Ti", "Ti", "Ti", "Ti", "Ti", "Zn", "Te", "Te", "Zn", "Te", "Zn", "Te", "Ti", "Cd", "Te", "Cd", "Te", "Te", "Cd", "Zn", "Te", "Zn", "Te", "Zn", "Te", "Te", "Cd", "Te", "Cd", "Te", "Cd", "Zn", "Te", "Zn", "Te", "Zn", "Te", "Te", "Cd", "Te", "Cd", "Te", "Cd", "Zn", "Te", "Zn", "Te", "Zn", "Te", "Te", "Cd", "Te", "Cd", "Te", "Cd", "Zn", "Te", "Zn", "Te", "Zn", "Te", "Te", "Cd", "Te", "Cd", "Te", "Cd", "Zn", "Zn", "Te", "Zn", "Te", "Te", "Cd", "Cd", "Cd", "Te", "Te", "Te", "Te", "Te", "Zn", "Te", "Te", "Zn", "Te", "Zn", "Ti", "Ti", "Ti", "Ti", "Ti", "Ti", "Ti", "Ti", "Ti", "Ti", "Al", "Al", "Al", "Al", "Al", "Al", "Al", "Al", "Al", "Al", "Ti", "Ti", "Ti", "Ti", "Ti", "Ti", "Ti", "Ti", "Ti", "Ti", "Al", "Al", "Al", "Al", "Al", "Al", "Al", "Al", "Al", "Al", "Ti", "Ti", "Ti", "Ti", "Ti", "Ti", "Ti", "Ti", "Ti", "Ti"], "cartesian_positions_angstrom": [[-1.098, 1.101, -16.694], [-11.794, 2.358, -16.704], [-2.437, 3.66, -16.675], [-9.11, 3.675, -16.684], [-6.476, 4.99, -16.67], [-10.432, 6.225, -16.691], [-3.774, 6.237, -16.676], [-13.156, 4.894, -16.649], [-7.802, 1.118, -16.663], [-5.11, 2.401, -16.647], [-12.443, 0.45, -14.845], [-11.12, 4.197, -14.82], [-4.459, 4.356, -14.811], [-1.744, 5.594, -14.772], [-7.116, 3.109, -14.784], [-0.457, 2.951, -14.765], [-5.79, 0.521, -14.739], [-3.1, 1.727, -14.756], [-9.729, 1.783, -14.69], [-8.53, 5.566, -14.68], [-6.526, 4.921, -12.91], [-2.545, 3.738, -12.852], [-10.713, 6.073, -12.834], [-4.099, 6.158, -12.766], [-0.846, 0.888, -12.767], [-11.638, 2.44, -12.784], [-7.497, 1.449, -12.627], [-9.241, 3.747, -12.445], [-11.255, 3.006, -10.244], [-4.553, 5.173, -10.099], [-6.617, 3.218, -10.057], [-13.276, 4.992, -9.968], [-8.91, 4.763, -9.874], [-2.212, 3.6, -9.751], [-8.984, 0.06, -7.754], [-11.176, 1.495, -7.841], [-4.489, 0.07, -7.756], [-6.716, 1.484, -7.849], [-13.371, -0.016, -7.804], [-2.248, 1.498, -7.875], [-8.936, 4.912, -5.585], [-11.169, 3.188, -5.585], [-4.468, 4.912, -5.585], [-6.702, 3.188, -5.585], [-13.403, 4.912, -5.585], [-2.234, 3.188, -5.585], [-8.936, 0.0, -3.351], [-11.169, 1.464, -3.351], [-4.468, 0.0, -3.351], [-6.702, 1.464, -3.351], [-13.403, 0.0, -3.351], [-2.234, 1.464, -3.351], [-8.936, 4.912, -1.117], [-11.169, 3.188, -1.117], [-4.468, 4.912, -1.117], [-6.702, 3.188, -1.117], [-13.403, 4.912, -1.117], [-2.234, 3.188, -1.117], [-8.936, 0.0, 1.117], [-11.169, 1.464, 1.117], [-4.468, 0.0, 1.117], [-6.702, 1.464, 1.117], [-13.403, 0.0, 1.117], [-2.234, 1.464, 1.117], [-8.936, 4.912, 3.351], [-11.169, 3.188, 3.351], [-4.468, 4.912, 3.351], [-6.702, 3.188, 3.351], [-13.403, 4.912, 3.351], [-2.234, 3.188, 3.351], [-8.936, 0.0, 5.585], [-11.169, 1.464, 5.585], [-4.468, 0.0, 5.585], [-6.702, 1.464, 5.585], [-13.403, 0.0, 5.585], [-2.234, 1.464, 5.585], [-8.944, 4.849, 7.732], [-11.17, 3.08, 7.898], [-4.493, 4.935, 7.829], [-6.703, 3.128, 7.843], [-13.344, 4.945, 7.85], [-2.204, 3.244, 7.804], [-4.54, 0.18, 9.972], [-13.302, 0.096, 10.092], [-2.21, 1.472, 10.056], [-8.918, 6.255, 9.967], [-6.826, 1.559, 10.202], [-11.006, 1.476, 10.254], [-7.475, 4.224, 11.398], [-10.266, 3.991, 11.688], [-2.347, 3.439, 12.009], [-13.084, 4.646, 11.99], [-4.774, 4.998, 12.073], [-5.742, 1.892, 14.7], [-1.868, 0.234, 14.701], [-8.602, 0.256, 14.73], [-12.856, 4.813, 14.625], [-9.652, 3.425, 14.758], [-12.392, 1.702, 14.788], [-4.608, 5.633, 14.759], [-2.75, 3.339, 14.892], [-6.957, 4.423, 15.07], [-3.645, 1.25, 16.693], [-7.769, 2.393, 16.709], [-0.976, 2.412, 16.763], [-4.992, 3.755, 16.74], [-6.374, 6.338, 16.756], [-10.373, 1.223, 16.729], [-11.715, 3.743, 16.799], [-13.069, 6.278, 16.827], [-2.315, 5.07, 16.853], [-9.053, 5.042, 16.863], [-4.364, 5.698, 18.66], [-5.687, 1.849, 18.676], [-7.017, 4.364, 18.661], [-3.013, 3.097, 18.692], [-0.326, 4.353, 18.684], [-11.043, 5.686, 18.678], [-1.678, 0.594, 18.717], [-12.378, 1.838, 18.712], [-8.361, 0.583, 18.707], [-9.698, 3.088, 18.704], [-2.347, 5.03, 20.616], [-0.998, 2.483, 20.635], [-13.054, 6.299, 20.62], [-5.024, 3.757, 20.62], [-3.691, 1.206, 20.636], [-9.027, 5.028, 20.632], [-7.687, 2.478, 20.64], [-6.351, 6.298, 20.622], [-11.709, 3.759, 20.62], [-10.37, 1.201, 20.647], [-1.66, 0.568, 22.549], [-0.319, 4.402, 22.551], [-12.385, 1.848, 22.554], [-4.348, 5.657, 22.562], [-3.013, 3.117, 22.556], [-8.366, 0.564, 22.568], [-7.022, 4.389, 22.568], [-5.682, 1.837, 22.565], [-11.048, 5.671, 22.561], [-9.704, 3.119, 22.566], [-2.318, 5.034, 24.468], [-0.993, 2.487, 24.475], [-13.051, 6.32, 24.496], [-4.998, 3.736, 24.51], [-3.671, 1.189, 24.497], [-9.051, 5.033, 24.501], [-7.694, 2.47, 24.497], [-6.359, 6.29, 24.497], [-11.731, 3.767, 24.511], [-10.385, 1.222, 24.51]]}}, {"contact_face": "(110)", "contact_strains_percent": [-2.3, -4.3], "area_angstrom2": 85.5, "formula": "Al32Cd16Te40Ti39Zn16", "electron_barrier_eV": 0.68, "hole_barrier_eV": 0.8, "interface_energy_J_per_m2": 0.81, "rough_electron_barriers_at_the_semiconductors_upper_and_lower_faces_from_the_field_in_its_middle_eV": [0.62, 0.74], "k_mesh": [4, 2, 1], "largest_force_eV_per_angstrom": 0.065, "relaxation_settled": true, "thickest_mixed_layer_angstrom": 0.2, "contact_atoms": 71, "contact_atoms_over_3.6_angstrom_from_the_semiconductors": 44, "structure_from_the_learned_potential": {"lattice_angstrom": [[4.468, 6.376, 0.0], [-8.936, 6.376, 0.0], [2.384, -1.113, 40.595]], "species": ["Ti", "Ti", "Ti", "Ti", "Ti", "Ti", "Ti", "Ti", "Al", "Al", "Al", "Al", "Al", "Al", "Al", "Al", "Ti", "Ti", "Ti", "Ti", "Ti", "Ti", "Ti", "Te", "Te", "Te", "Zn", "Te", "Te", "Te", "Te", "Te", "Cd", "Cd", "Cd", "Zn", "Te", "Zn", "Te", "Zn", "Te", "Te", "Cd", "Te", "Cd", "Te", "Cd", "Zn", "Te", "Zn", "Te", "Zn", "Te", "Te", "Cd", "Te", "Cd", "Te", "Cd", "Zn", "Te", "Zn", "Te", "Zn", "Te", "Te", "Cd", "Te", "Cd", "Te", "Cd", "Zn", "Te", "Zn", "Te", "Zn", "Te", "Te", "Cd", "Te", "Cd", "Te", "Cd", "Zn", "Zn", "Te", "Zn", "Te", "Te", "Te", "Te", "Te", "Te", "Te", "Ti", "Cd", "Ti", "Ti", "Ti", "Ti", "Ti", "Ti", "Ti", "Al", "Al", "Al", "Al", "Al", "Al", "Al", "Al", "Ti", "Ti", "Ti", "Ti", "Ti", "Ti", "Ti", "Ti", "Al", "Al", "Al", "Al", "Al", "Al", "Al", "Al", "Ti", "Ti", "Ti", "Ti", "Ti", "Ti", "Ti", "Ti", "Al", "Al", "Al", "Al", "Al", "Al", "Al", "Al"], "cartesian_positions_angstrom": [[-2.349, 1.988, -17.518], [-0.099, 5.231, -17.512], [-4.508, 8.368, -17.394], [-4.552, 3.598, -17.397], [-6.774, 5.163, -17.384], [-2.326, 6.776, -17.392], [-0.063, 0.422, -17.389], [2.152, 3.601, -17.36], [-0.134, 2.845, -16.212], [2.167, 5.981, -16.152], [-6.75, 7.579, -16.108], [-2.338, 4.385, -16.058], [-4.568, 10.771, -16.019], [-0.051, 7.57, -16.024], [-2.353, 9.211, -15.972], [-4.574, 5.971, -15.879], [0.048, 5.013, -14.698], [-2.092, 1.9, -14.684], [-4.794, 8.362, -14.48], [-2.26, 6.849, -14.494], [-6.978, 5.527, -14.442], [-4.625, 3.517, -14.456], [0.874, 1.977, -13.973], [3.795, 6.138, -13.641], [0.23, 7.326, -13.125], [-2.115, 4.232, -13.121], [-4.519, 5.885, -13.061], [-2.648, 9.416, -13.014], [-6.222, 7.855, -12.131], [-4.495, 5.01, -10.159], [-4.504, 11.472, -10.085], [0.081, 5.006, -10.075], [-2.324, 9.767, -9.935], [2.303, 3.359, -9.752], [-2.206, 3.57, -9.582], [-4.465, 6.365, -7.85], [-2.233, 7.852, -7.886], [-8.936, 6.341, -7.811], [-6.704, 7.801, -7.768], [-0.003, 6.349, -7.832], [2.23, 7.828, -7.806], [-4.468, 4.912, -5.585], [-2.234, 9.564, -5.585], [-4.468, 11.288, -5.585], [2.234, 3.188, -5.585], [0.0, 4.912, -5.585], [-2.234, 3.188, -5.585], [-4.468, 6.376, -3.351], [-2.234, 7.841, -3.351], [-8.936, 6.376, -3.351], [-6.702, 7.841, -3.351], [0.0, 6.376, -3.351], [2.234, 7.841, -3.351], [-4.468, 4.912, -1.117], [-2.234, 9.564, -1.117], [-4.468, 11.288, -1.117], [2.234, 3.188, -1.117], [0.0, 4.912, -1.117], [-2.234, 3.188, -1.117], [-4.468, 6.376, 1.117], [-2.234, 7.841, 1.117], [-8.936, 6.376, 1.117], [-6.702, 7.841, 1.117], [0.0, 6.376, 1.117], [2.234, 7.841, 1.117], [-4.468, 4.912, 3.351], [-2.234, 9.564, 3.351], [-4.468, 11.288, 3.351], [2.234, 3.188, 3.351], [0.0, 4.912, 3.351], [-2.234, 3.188, 3.351], [-4.468, 6.376, 5.585], [-2.234, 7.841, 5.585], [-8.936, 6.376, 5.585], [-6.702, 7.841, 5.585], [0.0, 6.376, 5.585], [2.234, 7.841, 5.585], [-4.431, 4.893, 7.814], [-2.245, 9.64, 7.738], [-4.512, 11.31, 7.836], [2.233, 3.196, 7.78], [-0.001, 4.882, 7.782], [-2.234, 3.12, 7.922], [0.057, 6.59, 9.772], [-4.4, 6.58, 9.854], [-6.735, 7.8, 9.939], [4.409, 6.405, 10.047], [-2.175, 7.943, 9.93], [-2.225, 1.595, 10.39], [0.436, 5.118, 12.157], [-4.515, 11.471, 12.618], [-4.071, 6.161, 12.722], [-1.591, 9.284, 13.019], [-6.858, 8.199, 13.105], [1.009, 7.659, 13.354], [-1.537, 3.333, 13.509], [-4.346, 8.862, 14.272], [-6.578, 5.624, 14.31], [2.256, 4.262, 14.333], [-0.08, 0.878, 14.449], [-2.172, 7.081, 14.554], [-4.12, 4.076, 14.568], [-0.034, 5.569, 14.751], [2.244, 6.514, 15.854], [-4.387, 11.242, 15.873], [0.064, 8.055, 15.932], [-2.141, 9.65, 15.914], [-6.63, 8.063, 15.913], [-4.411, 6.462, 16.002], [0.087, 3.237, 16.002], [-2.173, 4.879, 16.155], [-4.385, 8.865, 17.311], [-6.64, 5.659, 17.326], [2.32, 4.096, 17.32], [-2.18, 2.458, 17.368], [0.055, 0.869, 17.334], [-4.423, 4.046, 17.43], [-2.145, 7.3, 17.435], [0.077, 5.671, 17.486], [-4.395, 11.24, 18.782], [-6.623, 8.062, 18.77], [2.308, 6.472, 18.826], [0.067, 3.263, 18.81], [0.077, 8.068, 18.879], [-2.178, 4.865, 18.882], [-2.176, 9.661, 18.842], [-4.402, 6.472, 18.816], [0.077, 0.883, 20.217], [2.299, 4.076, 20.209], [-2.164, 2.478, 20.295], [0.066, 5.667, 20.311], [-4.406, 4.08, 20.309], [-2.163, 7.262, 20.304], [-6.628, 5.67, 20.244], [-4.394, 8.857, 20.245], [-4.388, 11.239, 21.667], [-6.623, 8.063, 21.667], [2.294, 6.475, 21.687], [0.064, 3.275, 21.694], [0.071, 8.063, 21.743], [-2.173, 4.869, 21.757], [-2.171, 9.656, 21.742], [-4.4, 6.476, 21.733]]}, "structure_relaxed_in_r2scan": {"lattice_angstrom": [[4.468, 6.376, 0.0], [-8.936, 6.376, 0.0], [2.434, -1.123, 40.716]], "species": ["Ti", "Ti", "Ti", "Ti", "Ti", "Ti", "Ti", "Ti", "Al", "Al", "Al", "Al", "Al", "Al", "Al", "Al", "Ti", "Ti", "Ti", "Ti", "Ti", "Ti", "Ti", "Te", "Te", "Te", "Zn", "Te", "Te", "Te", "Te", "Te", "Cd", "Cd", "Cd", "Zn", "Te", "Zn", "Te", "Zn", "Te", "Te", "Cd", "Te", "Cd", "Te", "Cd", "Zn", "Te", "Zn", "Te", "Zn", "Te", "Te", "Cd", "Te", "Cd", "Te", "Cd", "Zn", "Te", "Zn", "Te", "Zn", "Te", "Te", "Cd", "Te", "Cd", "Te", "Cd", "Zn", "Te", "Zn", "Te", "Zn", "Te", "Te", "Cd", "Te", "Cd", "Te", "Cd", "Zn", "Zn", "Te", "Zn", "Te", "Te", "Te", "Te", "Te", "Te", "Te", "Ti", "Cd", "Ti", "Ti", "Ti", "Ti", "Ti", "Ti", "Ti", "Al", "Al", "Al", "Al", "Al", "Al", "Al", "Al", "Ti", "Ti", "Ti", "Ti", "Ti", "Ti", "Ti", "Ti", "Al", "Al", "Al", "Al", "Al", "Al", "Al", "Al", "Ti", "Ti", "Ti", "Ti", "Ti", "Ti", "Ti", "Ti", "Al", "Al", "Al", "Al", "Al", "Al", "Al", "Al"], "cartesian_positions_angstrom": [[-2.362, 2.003, -17.551], [-0.107, 5.237, -17.535], [-4.522, 8.39, -17.517], [-4.574, 3.605, -17.486], [-6.795, 5.164, -17.508], [-2.332, 6.802, -17.475], [-0.065, 0.447, -17.481], [2.136, 3.602, -17.447], [-0.124, 2.841, -16.256], [2.153, 5.994, -16.204], [-6.748, 7.571, -16.216], [-2.355, 4.412, -16.095], [-4.59, 10.783, -16.164], [-0.046, 7.571, -16.069], [-2.393, 9.241, -16.074], [-4.589, 6.006, -15.988], [0.068, 4.95, -14.711], [-2.045, 1.91, -14.716], [-4.834, 8.504, -14.603], [-2.294, 6.924, -14.589], [-7.08, 5.48, -14.604], [-4.7, 3.531, -14.568], [0.885, 1.819, -14.057], [3.72, 6.052, -13.675], [0.208, 7.341, -13.236], [-2.263, 4.332, -13.246], [-4.653, 6.01, -13.388], [-2.659, 9.428, -13.125], [-6.19, 7.97, -12.192], [-4.429, 5.039, -10.144], [-4.45, 11.482, -10.086], [0.091, 4.978, -10.108], [-2.238, 9.876, -9.751], [2.348, 3.383, -9.738], [-2.183, 3.572, -9.498], [-4.455, 6.349, -7.846], [-2.212, 7.831, -7.856], [-8.905, 6.343, -7.811], [-6.677, 7.81, -7.766], [0.011, 6.317, -7.857], [2.242, 7.797, -7.786], [-4.468, 4.912, -5.585], [-2.234, 9.564, -5.585], [-4.468, 11.288, -5.585], [2.234, 3.188, -5.585], [0.0, 4.912, -5.585], [-2.234, 3.188, -5.585], [-4.468, 6.376, -3.351], [-2.234, 7.841, -3.351], [-8.936, 6.376, -3.351], [-6.702, 7.841, -3.351], [0.0, 6.376, -3.351], [2.234, 7.841, -3.351], [-4.468, 4.912, -1.117], [-2.234, 9.564, -1.117], [-4.468, 11.288, -1.117], [2.234, 3.188, -1.117], [0.0, 4.912, -1.117], [-2.234, 3.188, -1.117], [-4.468, 6.376, 1.117], [-2.234, 7.841, 1.117], [-8.936, 6.376, 1.117], [-6.702, 7.841, 1.117], [0.0, 6.376, 1.117], [2.234, 7.841, 1.117], [-4.468, 4.912, 3.351], [-2.234, 9.564, 3.351], [-4.468, 11.288, 3.351], [2.234, 3.188, 3.351], [0.0, 4.912, 3.351], [-2.234, 3.188, 3.351], [-4.468, 6.376, 5.585], [-2.234, 7.841, 5.585], [-8.936, 6.376, 5.585], [-6.702, 7.841, 5.585], [0.0, 6.376, 5.585], [2.234, 7.841, 5.585], [-4.486, 4.756, 7.677], [-2.343, 9.558, 7.814], [-4.543, 11.307, 7.837], [2.194, 3.205, 7.775], [-0.039, 4.881, 7.764], [-2.214, 3.084, 7.927], [-0.014, 6.578, 9.756], [-4.525, 6.673, 9.388], [-6.775, 7.811, 9.938], [4.341, 6.437, 10.034], [-2.315, 7.836, 10.0], [-2.316, 1.599, 10.345], [0.394, 5.177, 12.215], [-4.571, 11.53, 12.673], [-4.091, 6.23, 13.039], [-1.588, 9.359, 13.052], [-6.84, 8.206, 13.177], [0.901, 7.784, 13.413], [-1.498, 3.36, 13.641], [-4.31, 8.987, 14.365], [-6.667, 5.601, 14.377], [2.276, 4.25, 14.406], [-0.075, 0.895, 14.516], [-2.057, 7.138, 14.612], [-4.086, 4.021, 14.677], [0.047, 5.616, 14.835], [2.287, 6.524, 15.994], [-4.359, 11.253, 15.968], [0.117, 8.069, 16.033], [-2.101, 9.666, 15.989], [-6.609, 8.076, 15.949], [-4.377, 6.478, 16.014], [0.121, 3.249, 16.075], [-2.109, 4.882, 16.205], [-4.362, 8.858, 17.359], [-6.593, 5.684, 17.38], [2.359, 4.099, 17.394], [-2.143, 2.469, 17.468], [0.089, 0.866, 17.419], [-4.382, 4.071, 17.482], [-2.126, 7.304, 17.47], [0.118, 5.688, 17.57], [-4.357, 11.245, 18.838], [-6.594, 8.068, 18.843], [2.346, 6.477, 18.901], [0.106, 3.269, 18.881], [0.111, 8.074, 18.923], [-2.142, 4.876, 18.934], [-2.148, 9.675, 18.874], [-4.375, 6.483, 18.864], [0.102, 0.882, 20.3], [2.336, 4.089, 20.282], [-2.127, 2.487, 20.354], [0.1, 5.671, 20.373], [-4.373, 4.081, 20.342], [-2.126, 7.274, 20.323], [-6.601, 5.676, 20.288], [-4.362, 8.873, 20.288], [-4.359, 11.243, 21.737], [-6.588, 8.066, 21.733], [2.332, 6.475, 21.754], [0.105, 3.28, 21.761], [0.11, 8.063, 21.774], [-2.138, 4.878, 21.799], [-2.148, 9.665, 21.76], [-4.368, 6.482, 21.754]]}}], "notes_on_the_results": {"notes": ["in cells 1 and 3 the two interfaces together are rich in the semiconductor's anions, as the search could choose among a face's endings and add atoms; a real contact with fewer to draw on could have another barrier", "the search could add or remove atoms at the chemical potentials given, as if from a reservoir, and the interface energy includes what that gained; had the two crystals been their only source, with pure elements left over or the alloy's proportions shifted, the same cells would give 1.37 J/m², or less if those elements reacted in turn"]}, "run_times": ["structure search with the learned potential PET-MAD, 6 runs (94 to 220 atoms): 460 to 1,337 s each on 16 vCPUs (AMD EPYC).", "r²SCAN relaxation in our DFT code, 3 runs (94 to 152 atoms): 74 to 393 s each on 16 vCPUs (AMD EPYC, Intel Xeon).", "r²SCAN single point in our DFT code (94 atoms): 387 s on 16 vCPUs (AMD EPYC).", "r²SCAN single point in our DFT code, 2 runs (143 to 152 atoms): 151 to 181 s each on 16 vCPUs (AMD EPYC)."]}